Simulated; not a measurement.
{"formula": "Li2CoFeO4", "space_group": "Imma", "property": "band gap", "method": {"name": "HSE06, without phonons or spin–orbit coupling", "program": "dft", "known_error": "In our tests on 44 magnetic insulators of 3d metals, HSE06 missed the measured gap, mostly an edge of absorption, by 0.7 eV on average, and was usually too wide."}, "notes": ["Those differ slightly, which adds to the error of any difference between the runs, and can by itself fail a check.", "Whether the gap is direct is judged in the zone of the magnetic cell, which is twice as large as the crystal's primitive cell and folds its bands.", "If this gap lies between the filled and the empty d levels of Co, HSE06 may overstate it, since in pyrite it sets such levels over 1 eV farther apart than GW does (Zhang and Jiang, 2021, Front. Chem. 9, 747972).", "Excitations within a partly filled d shell can absorb light far below this gap.", "The remaining notes are on the crystal's structure and ground state.", "r²SCAN+U can choose the wrong magnetic order, or give one to a crystal that really has none."], "structure": {"cell": {"a": 5.743, "b": 5.828, "c": 8.153}, "sites": [["Li", "4a", 0, 0, 0], ["Li", "4c", 0.25, 0.25, 0.25], ["Co", "4d", 0.25, 0.25, 0.75], ["Fe", "4b", 0, 0, 0.5], ["O", "8h", 0, 0.0242, 0.7467], ["O", "8i", 0.2421, 0.25, 0.511]], "relaxed_in": "r²SCAN+U (U = 2.3 eV on Co and 2.5 eV on Fe)", "starting_structure": "a calculated one from the Alexandria database"}, "values": {"band_gap_eV": 2.91, "gap_type": "direct", "least_direct_gap_eV": 2.91, "sizes_of_the_largest_moments_within_atomic_spheres_μB": {"Fe": 4.02, "O": 0.22}}, "ground_state": {"method": "r²SCAN+U", "program": "dft", "energy_above_hull_meV_per_atom": 37, "band_gap_eV": 1.92, "magnetic_order": "antiferromagnetic"}, "notes_on_the_results": {"notes": ["The remaining notes are on the crystal's structure and ground state.", "In r²SCAN+U, the closest state found with a higher spin on all of its Co lies 439 meV per such Co above the ground state. The balance between spin states depends strongly on the U, so the real crystal may be in another.", "Its low-spin Co has almost no moment, but its two spins fill different mixtures of the d orbitals. This method can give that near a spin crossover, and it may not be real.", "Its competing phases had fewer starts in their searches, so one with Co may have a lower state too, which would raise the energy above the hull."]}, "run_times": {"this_property": ["HSE06 single point with band energies (32 atoms, 36 k-points, bands at 6 k-points, spin-polarised): 1.7 min on 16 vCPUs (Intel Xeon).", "PBEsol+U single point (32 atoms, 8 k-points, spin-polarised): 13 s on 4 vCPUs (Intel Xeon).", "PBEsol+U single point (32 atoms, 8 k-points, spin-polarised): 16 s on 16 vCPUs (Intel Xeon).", "HSE06 single point with band energies, 2 runs (32 atoms, 36 k-points, bands at 6 k-points, spin-polarised): 9.8 to 11 min each on 16 vCPUs (Intel Xeon).", "PBEsol+U search for the lowest filling of the orbitals (32 atoms, 8 k-points, spin-polarised, light settings): 16 s on 4 vCPUs (Intel Xeon).", "Together these used 6.1 vCPU-hours."]}}